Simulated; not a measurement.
{"formula": "CaFeSi4O10", "space_group": "P4/ncc", "property": "magnetic ground state among collinear orders", "method": {"name": "r²SCAN+U (U = 2.5 eV on Fe)", "program": "dft", "known_error": "On oxides and halides with a U in our tests, it told rightly whether a magnet has a net moment or is an antiferromagnet in 158 of 184, missed measured ordered moments by 0.3 μB on average, and gave an order to 10 of 11 that really have none. Its competing phases and elements may have used any of our builds. Put on one zero, their energies agreed within 0.13 meV per atom in nine of ten, but about one magnetic run in fifty ended in another state."}, "notes": ["The moments are spins alone, and a site's is that within a sphere whose radius is about 0.4 of its atom's shortest bond.", "A label such as O2 counts that element's sites, in the structure's order.", "In our tests on oxides, the gap in r²SCAN with a U missed measured ones by 0.5 eV on average, and was about as often too wide as too narrow."], "caution": "Some of these results are doubtful; see the notes after them.", "values": {"magnetic_order": "ferromagnetic", "kind_of_order_is_decided_in_this_method": false, "net_moment_μB_per_formula_unit": 4.0, "magnetisation_T": 0.22, "site_moments_μB": {"Fe": 3.45, "O2": 0.04}, "list_of_orders": [{"order": "spins opposed in none of the Fe–Fe pairs at 5.75 Å, all at 7.37 Å and none at 7.39 Å", "energy_meV_per_magnetic_atom": -0.1}, {"order": "parallel spins", "energy_meV_per_magnetic_atom": 0}, {"order": "spins opposed in half of the Fe–Fe pairs at 5.75 Å, half at 7.37 Å and all at 7.39 Å", "energy_meV_per_magnetic_atom": 0.0}, {"order": "spins opposed in half of the Fe–Fe pairs at 5.75 Å, half at 7.37 Å and half at 7.39 Å", "energy_meV_per_magnetic_atom": 0.0}, {"order": "spins opposed in all of the Fe–Fe pairs at 5.75 Å, all at 7.37 Å and none at 7.39 Å", "energy_meV_per_magnetic_atom": 0.0}]}, "structure": {"origin_choice": 2, "cell": {"a": 7.393, "c": 15.164}, "sites": [["Ca", "4b", 0.75, 0.25, 0], ["Fe", "4c", 0.25, 0.25, 0.0787], ["Si", "16g", 0.002, 0.0787, 0.3524], ["O", "8f", 0.5437, 0.4563, 0.25], ["O", "16g", -0.0002, 0.6454, 0.4185], ["O", "16g", 0.0005, 0.2038, 0.8726]], "relaxed_in": "r²SCAN+U (U = 2.5 eV on Fe)", "starting_structure": "a calculated one from the Materials Project"}, "ground_state": {"method": "r²SCAN+U", "program": "dft", "energy_above_hull_meV_per_atom": 15}, "notes_on_the_results": {"notes": ["By their coarse meshes of k-points, the list's energies can be several meV off.", "The lowest orders that were compared lie within 1 meV per magnetic atom of each other, so in this method the crystal would order only below about 10 K, if at all, unless other pairs of spins couple more strongly.", "The magnetic order is undecided, since the lowest states are too close to rank with confidence. One of them has opposed spins and no net moment, and the values are for another.", "No state is clearly lower than this one, of those found from nine collinear starts. The list's distances and energies, per Fe, are from rougher runs with fewer k-points, on the structure relaxed from parallel spins. With the full k-points, and relaxed only where that promised a gain, the best other state lies 0.1 meV per Fe lower. That is so slight that parallel spins are shown by convention. The gap depends on the order: in r²SCAN+U and on the same k-points, another state, with opposed spins and no net moment, has a gap that is 0.15 eV wider. The list leaves out further states, from 0.0 up.", "The electrons with a U may settle in several states, and this is the lowest that a search found in this cell."]}}